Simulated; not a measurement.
{"film": "amorphous In–Ga–Zn oxide (In:Ga:Zn = 1:1:4)", "defect": "an oxygen vacancy", "method": "Plane-wave PAW DFT in VASP 6.6.1, with the potentials In_d, Ga_d_GW, Zn, O and H, at 450 eV, in a periodic amorphous cell of about 72 metal atoms, made self-consistent at the one k-point (¼, ¼, ¼). Each run begins with a rough one in PBEsol, which in a charged cell gives a BRMIX warning, as it starts from neutral atoms. Every run is a single point at a structure that r²SCAN relaxed in our DFT code, in a cell that a learned potential had quenched. A defect's structure is a minimum from a search about one site. It needn't be the lowest there, nor its charge the stable one. The cell has one defect for about 100 O, and a uniform background cancels any charge. Its O are matched to the perfect film's by the least movement, which also names any vacant site, and a distance from the defect is from the nearest of that site and its H. The O K edge is the absorption of X-rays by one O's 1s electron, in the dipole approximation, as the mean of three polarisations. The cell is made self-consistent, without spin, with a whole 1s electron or half of one taken from that O and from the cell, in the meta-GGA r²SCAN or LAK. With that density held, the empty levels are found at four special k-points. A line's energy is its level, plus the cost in total energy of the whole hole in the same functional, plus one constant for each method, which puts crystalline ZnO's highest peak at 537.6 eV, the median of seven published spectra, which span 1.1 eV. Lines are Gaussians, 1 eV wide at half height, and there are no vibrations or excitations of a second electron. Everything is for 528 to 548 eV. The edge is where the cross-section first reaches 0.25 Mb, the mean energy is weighted by it, and a peak is a maximum that stands out by 3% of the highest. An initial-state shift is the depth of r²SCAN's 1s level with no hole, less the mean in the perfect cell. For that, the levels of the half of the atoms that lie furthest from the defect are aligned with the perfect cell's. The O is the hydroxyl's, or at a vacancy the one within 4 Å whose level the vacancy changes most, up or down. It's compared with the O at the same site of the perfect film. A film's spectrum would be the mean over all its O. In, Ga and Zn count as bonded to O within 2.65, 2.35 and 2.5 Å, and to H within 2.45, 2.2 and 2.25, and H to O within 1.3.", "film's_making": "The film is modelled by 6 cubic, periodic and stoichiometric cells of 156 atoms, with no surface and no hydrogen of their own. A learned potential cooled each from a melt, at 10 K/ps from 1,900 to 700 K, at no pressure. 2 more of this film's cells were dropped for beginning to crystallise. r²SCAN relaxed the cells to zero pressure, though a cube keeps a shear stress of about 1 GPa, and aged them: it put a vacancy (neutral, and +2) or a proton at each O, or a hydride beside each metal atom, relaxed, undid that and relaxed again, and kept any form that was over 0.04 eV lower with no O–O or metal–metal bond. A wider search can still find lower ones. A sputtered or ALD film isn't made so, and its structure may differ.", "known_errors": "At three sites in r²SCAN with a whole hole, a 3×3×3 mesh in place of the four k-points changed the cross-section by 1% on average, and moved the edge and peaks by at most 0.1 eV, though a faint peak can come or go. No larger cell was tried, and no second code has repeated a spectrum.", "lab_check": "Six measured peaks of crystalline β-Ga₂O₃, In₂O₃ and Mg(OH)₂ were compared with our nearest ones. On the scale that we had fixed beforehand, from the highest peaks of ZnO and MgO, r²SCAN's with a whole hole were 1.0 eV off on average, or 30% of the peaks' spacing, which misses our bar of 15%. That matched different peaks of MgO, so after seeing the spectra we set the scale here on ZnO alone. On it the miss is 0.5 eV (15%) with a whole hole in either functional, which is no fresh test. Half a hole does as well on the oxides, but gives no separate first peak in the hydroxide. The heights weren't checked, and we found no measured spectrum of a film like these or of a defect.", "series": "O K edges: oxygen vacancies in amorphous In–Ga–Zn oxide (In:Ga:Zn = 1:1:4)", "cell": {"name": "cell 2, site 110", "atoms_with_no_defect": "In12 Ga12 Zn48 O84", "side_Å": 12.43, "film's_density_g/cm³": 5.7}, "charge": "0", "metals_about_the_vacant_site_in_the_perfect_film": "Zn4", "atoms_within_4_Å_of_the_defect_or_described_below,_by_their_numbers_in_this_cell,_xyz_in_Å": "the vacant site: 0.00 0.00 0.00; Zn 66: -0.09 -0.59 1.56; Zn 34: 1.85 0.26 0.14; Zn 27: 0.37 -1.73 -0.78; O 115: 0.46 -2.59 1.05; O 72: 1.98 2.03 -0.80; Zn 68: -2.71 0.91 -0.98; O 87: -1.28 2.01 -1.88; O 117: -1.84 -1.37 2.02; O 142: 0.30 0.18 3.39; In 9: 0.72 2.17 -2.57; O 101: -0.95 -2.67 -1.95; O 76: 2.84 0.88 1.79; O 148: 1.72 -2.13 -2.15; O 90: 3.45 -0.55 -0.82; Zn 56: 1.55 1.70 2.97; Zn 60: -1.29 -3.26 1.48; O 119: 0.58 3.17 2.03; O 103: -2.94 2.48 0.24; O 102: -3.92 -0.28 -0.03; Zn 40: 1.92 3.42 0.57; In 7: -1.56 3.26 1.69", "about_this_form": ["A wider search in r²SCAN has since found a lower form at this site and charge.", "In r²SCAN this form's highest filled level lies 0.3 to 0.7 eV under the conduction edge. ", "The perfect film here is a lower form of the cell, to which the search for this defect led."], "O": "atom 115", "is": "the most changed O within 4 Å", "neighbours_(and_how_many_O_each_metal_has)": "Zn at 1.91 Å (4 O), Zn at 1.93 Å (4 O), Zn at 2.02 Å (3 O), Zn at 2.14 Å (3 O)", "from_the_defect_Å": 2.83, "in_the_perfect_film": "Zn at 1.93 Å (4 O), Zn at 1.95 Å (4 O), Zn at 2.02 Å (4 O), Zn at 2.07 Å (4 O)", "moved_from_there_Å": 0.12, "initial-state_shift_in_r²SCAN_eV": -0.25, "of_which_the_change_from_the_perfect_film_eV": -0.24, "absorption_in_the_perfect_film": {"cross-section_in_Mb_at_every_0.5_eV_from_528_eV": {"r²SCAN, whole hole": "0.00 0.00 0.00 0.00 0.00 0.00 0.02 0.06 0.15 0.32 0.63 1.04 1.21 1.06 0.91 0.83 0.92 1.00 0.88 0.70 0.58 0.54 0.49 0.42 0.40 0.41 0.44 0.48 0.52 0.51 0.50 0.50 0.48 0.44 0.43 0.41 0.39 0.38 0.35 0.33 0.34", "r²SCAN, half a hole": "0.00 0.00 0.00 0.00 0.01 0.02 0.06 0.11 0.18 0.33 0.60 0.88 1.03 1.04 0.96 0.98 1.14 1.19 1.09 0.91 0.81 0.72 0.60 0.51 0.48 0.52 0.57 0.63 0.63 0.62 0.62 0.60 0.58 0.55 0.52 0.48 0.46 0.42 0.39 0.39 0.39", "LAK, whole hole": "0.00 0.00 0.00 0.00 0.00 0.00 0.02 0.08 0.19 0.38 0.71 1.09 1.16 1.00 0.88 0.80 0.91 0.96 0.81 0.64 0.54 0.50 0.46 0.40 0.38 0.39 0.42 0.46 0.51 0.51 0.49 0.50 0.47 0.43 0.41 0.40 0.38 0.37 0.34 0.33 0.35"}, "peaks_in_eV_(and_Mb)": {"r²SCAN, whole hole": "533.9 (1.21), 536.4 (1.00), 542.1 (0.52)", "r²SCAN, half a hole": "534.3 (1.05), 536.4 (1.20), 541.7 (0.63)", "LAK, whole hole": "533.8 (1.18), 536.4 (0.97), 542.2 (0.52)"}, "edge_eV": {"r²SCAN, whole hole": 532.34, "r²SCAN, half a hole": 532.28, "LAK, whole hole": 532.19}, "mean_energy_eV": {"r²SCAN, whole hole": 538.7, "r²SCAN, half a hole": 538.94, "LAK, whole hole": 538.62}}, "absorption_with_the_defect": {"cross-section_in_Mb_at_every_0.5_eV_from_528_eV": {"r²SCAN, whole hole": "0.00 0.00 0.00 0.00 0.01 0.05 0.10 0.20 0.36 0.43 0.51 0.69 0.83 0.95 1.02 1.06 1.11 1.04 0.83 0.63 0.56 0.53 0.45 0.38 0.36 0.38 0.44 0.47 0.46 0.46 0.47 0.47 0.44 0.42 0.41 0.40 0.39 0.36 0.36 0.36 0.34", "r²SCAN, half a hole": "0.00 0.00 0.00 0.02 0.06 0.10 0.16 0.28 0.36 0.42 0.53 0.64 0.75 0.89 1.04 1.21 1.28 1.23 1.02 0.88 0.82 0.70 0.56 0.48 0.47 0.51 0.55 0.56 0.56 0.58 0.58 0.55 0.52 0.49 0.49 0.46 0.42 0.42 0.41 0.39 0.38", "LAK, whole hole": "0.00 0.00 0.00 0.00 0.02 0.06 0.12 0.26 0.39 0.42 0.56 0.75 0.84 0.93 0.97 1.04 1.09 0.97 0.76 0.57 0.52 0.48 0.41 0.36 0.34 0.36 0.42 0.45 0.45 0.45 0.47 0.46 0.43 0.41 0.39 0.39 0.37 0.35 0.36 0.36 0.35"}, "peaks_in_eV_(and_Mb)": {"r²SCAN, whole hole": "536.0 (1.11), 543.2 (0.48)", "r²SCAN, half a hole": "536.1 (1.28), 542.8 (0.58)", "LAK, whole hole": "535.9 (1.09), 543.2 (0.47)"}, "edge_eV": {"r²SCAN, whole hole": 531.64, "r²SCAN, half a hole": 531.37, "LAK, whole hole": 531.48}, "mean_energy_eV": {"r²SCAN, whole hole": 538.59, "r²SCAN, half a hole": 538.72, "LAK, whole hole": 538.49}}, "change_from_the_perfect_film_eV": {"edge": {"r²SCAN, whole hole": -0.7, "r²SCAN, half a hole": -0.91, "LAK, whole hole": -0.71}, "mean energy": {"r²SCAN, whole hole": -0.11, "r²SCAN, half a hole": -0.23, "LAK, whole hole": -0.13}}, "run_times": ["r²SCAN ground state, with core levels and field gradients, in VASP, 2 runs (155 to 156 atoms): 457 to 546 s each on 16 vCPUs (AMD EPYC).", "r²SCAN single point with a core hole, and its absorption at that density, in VASP, 2 runs (155 to 156 atoms): 1,736 to 1,813 s each on 16 vCPUs (AMD EPYC, Intel Xeon).", "r²SCAN single point with half a core hole, and its absorption at that density, in VASP, 2 runs (155 to 156 atoms): 1,911 to 2,014 s each on 16 vCPUs (AMD EPYC).", "LAK single point with a core hole, and its absorption at that density, in VASP, 2 runs (155 to 156 atoms): 1,461 to 1,850 s each on 16 vCPUs (AMD EPYC, Intel Xeon).", "LAK ground state, with core levels and field gradients, in VASP, 2 runs (155 to 156 atoms): 656 to 703 s each on 16 vCPUs (AMD EPYC, Intel Xeon)."]}